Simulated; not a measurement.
{"formula": "InAlTe3", "space_group": "Cc", "property": "point defect", "of": {"defect": "Mg on In's site"}, "method": {"name": "DD-RSH-CAM supercell at one k-point, with the atoms held where r²SCAN+rVV10 left them after a search in PBEsol, and corrected for its size", "program": "VASP 6.6.1, with our DFT code for the band gap and the permittivities, and pydefect 0.10.1 for the correction", "known_error": "Four deep acceptors' levels were 0.4 to 1.2 eV deeper than measured."}, "notes": ["Charges from +1 to −1 were calculated, in a supercell of 50 atoms whose images lie 11.8 Å apart. There, at one mean-value k-point, away from Γ, VASP relaxed eight defect structures with PBEsol, and then, with r²SCAN+rVV10, the best at each charge that the defect held. A relaxation stops, often at its first step in the second functional, once it is predicted to gain under 4 meV more in the first or 8 meV in the second, and that gain is counted. One that runs out of steps may have up to 50 meV left. The size correction (after Kumagai and Oba) uses a static permittivity of 10.4 to 13.3 by axis.", "Only the nearest neighbours are listed, so longer bonds may be left out.", "The remaining notes are on the crystal's structure and ground state.", "The gap in r²SCAN+rVV10 is typically 20 to 30% too narrow, by our tests.", "With spin–orbit coupling a gap in r²SCAN+rVV10 is usually too narrow, so it needn't be nearer the real one than the gap without."], "caution": "Some of these results are doubtful; see the notes after them.", "structure": {"cell": {"a": 7.405, "b": 13.027, "c": 7.349, "beta": 106.73}, "sites": [["In", "4a", 0, 0.2481, 0], ["Al", "4a", 0.0296, 0.4167, 0.5079], ["Te", "4a", 0.3629, 0.0712, 0.6335], ["Te", "4a", 0.3873, 0.4259, 0.6466], ["Te", "4a", 0.4001, 0.2603, 0.0996]], "relaxed_in": "r²SCAN+rVV10", "starting_structure": "a calculated one, made by putting other elements into a structure from the Materials Project or the Crystallography Open Database and relaxing it with the learned potential PET-OMat"}, "values": {"host_band_gap_eV": 1.83, "stable_charges": [0, -1], "transition_levels": [{"charges": "0/-1", "above_valence_band_eV": null, "below_conduction_band_eV": null}]}, "ground_state": {"method": "r²SCAN+rVV10", "program": "our DFT code", "energy_above_hull_meV_per_atom": 0, "magnetic_order": "none"}, "notes_on_the_results": {"notes": ["VASP then ran DD-RSH-CAM on two of the defect's structures and on the perfect cell, with the atoms held. Those are the states that were stable in r²SCAN or might become so, and the hybrid hasn't tested any other charge. The valence-band top is the perfect cell's highest level, moved by r²SCAN's step from its k-point to the true top, and the gap of 1.8 eV is DD-RSH-CAM's by our DFT code. These values leave out spin–orbit coupling, which narrows the ground state's gap by 0.14 eV. DD-RSH-CAM's share of exact exchange falls from 100% at short range to 12% at long range, which is the inverse of the crystal's electronic permittivity, and is half way between at 0.4 Å.", "A carrier is widely spread in the hybrid. In so small a cell its exchange with itself and the size correction then make its level too deep, so that isn't settled. In our tests such acceptors came out 0.15 to 0.35 eV deeper than measured.", "As the Fermi level rises through the gap, the defect's charge goes from 0 to −1. (0/−1) isn't settled, and came out 0.24 eV above the valence-band top and 1.59 eV below the conduction-band bottom. No positive state was found to be stable in the gap.", "Counting from the valence-band top, the study from r²SCAN+rVV10's energies, in HSE06's gap of 1.6 eV, has (0/−1) shallow, about 0.055 eV from the valence-band top by a hydrogen-like model.", "At a charge of −1, it has 4 Te at 2.71 to 2.82 Å, where In had 4 Te at 2.74 to 2.85 Å. At a charge of 0, with one unpaired electron and 34% of the atoms' spin on one Te, it has 4 Te at 2.74 to 2.81 Å, where In had 4 Te at 2.74 to 2.85 Å.", "At a charge of 0 a carrier has a wide orbital, which in so small a cell gains up to 0.19 eV too much by exchange with itself, so it may be bound that much less."]}, "run_times": {"this_property": ["Our DFT code, r²SCAN DFPT permittivity and Born charges with their ground state (10 atoms, 45 k-points, 5×5×5 k-mesh for the density and further k-points of its own for the field's response): 5.2 min on 4 vCPUs (Intel Xeon 6975P-C).", "Our DFT code, RPA@r²SCAN dielectric matrix at one q-point with its ground state (10 atoms, 3 k-points, 1,416 empty bands, 150 eV screening cutoff): 59 s on 16 vCPUs (AMD EPYC).", "Our DFT code, DD-RSH-CAM single point (10 atoms, 45 k-points): 2.6 min on 16 vCPUs (Intel Xeon).", "Our DFT code, DD-RSH-CAM's screened stand-in single point with band energies (10 atoms, 45 k-points, bands at 4 k-points): 4.0 min on 16 vCPUs (AMD EPYC).", "Our DFT code, r²SCAN single point, 2 runs (10 atoms): 8 s (3×3×3 k-mesh) and 29 s (5×5×5 k-mesh) on 4 vCPUs (Intel Xeon 6975P-C).", "Our DFT code, r²SCAN single point with band energies, 2 runs (10 atoms, 3×3×3 k-mesh): 10 s (bands at 26 k-points) and 93 s (bands at 79 k-points) on 4 vCPUs (AMD EPYC).", "Our DFT code, r²SCAN single point with band energies (10 atoms, 3×3×3 k-mesh, bands at 17 k-points): 6 s on 16 vCPUs (Intel Xeon).", "Our DFT code, HSE06 single point with band energies (10 atoms, 45 k-points, bands at 4 k-points): 2.6 min on 16 vCPUs (AMD EPYC).", "Our DFT code, r²SCAN single point with band energies (10 atoms, 4×4×4 k-mesh, bands at 4 k-points): 19 s on 4 vCPUs (AMD EPYC).", "Our DFT code, r²SCAN DFPT Γ-point phonons, permittivity and Born charges with their ground state (10 atoms, 45 k-points, 5×5×5 k-mesh for the density and further k-points of its own for the field's response): 2.6 min on 16 vCPUs (AMD EPYC).", "pydefect, finite-size charge corrections, 9 runs: 2 to 3 s each on 4 vCPUs (AMD EPYC), summing to 26 s.", "Its runs, timed or not, include those on the perfect crystal, and the semilocal search for the defect's structures."]}}